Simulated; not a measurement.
{"formula": "Pb(HF)2(AsF6)2", "space_group": "P-1", "property": "refractive index and optical absorption", "method": {"name": "r²SCAN with spin–orbit coupling, by independent particles, with the shift that would give HSE06's gap without the coupling, and without excitons, local fields or phonons", "program": "dft", "known_error": "In our tests it missed 15 measured gaps of compounds of Tl, Pb or Bi by 0.4 eV on average, mostly too low, and eight refractive indices were 4% too high."}, "notes": ["Each transition is smeared by 0.1 eV, which limits how well an onset is placed.", "Local fields would lower the index and the absorption most for light polarised perpendicular to its chains.", "In our tests on five halides of Tl or Pb, HSE06's gap with the coupling was 0.4 to 1.0 eV narrower than the measured one.", "The remaining notes are on the crystal's structure and ground state.", "Without spin–orbit coupling, the gap in r²SCAN+rVV10 of a halide of Tl or Pb is typically about 10% too narrow.", "With spin–orbit coupling a gap in r²SCAN+rVV10 is usually too narrow, so it needn't be nearer the real one than the gap without."], "caution": "The crystal's structure or ground state is in some doubt; see the notes after the results.", "structure": {"cell": {"a": 4.939, "b": 7.298, "c": 7.568, "alpha": 94.89, "beta": 78.79, "gamma": 76.38}, "sites": [["Pb", "1a", 0, 0, 0], ["As", "2i", 0.3822, 0.3241, 0.259], ["H", "2i", 0.0927, 0.3516, 0.799], ["F", "2i", 0.0797, 0.4268, 0.1764], ["F", "2i", 0.1783, 0.3158, 0.4648], ["F", "2i", 0.1826, 0.2227, 0.8054], ["F", "2i", 0.3403, 0.0969, 0.1784], ["F", "2i", 0.3055, 0.7997, 0.6835], ["F", "2i", 0.4059, 0.6891, 0.9614], ["F", "2i", 0.4322, 0.5413, 0.3203]], "relaxed_in": "r²SCAN+rVV10", "starting_structure": "a guess, made by putting other elements into another crystal's structure, and relaxing or resizing it with learned potentials"}, "values": {"refractive_index_at_long_wavelengths": 1.46, "electronic_permittivity": 2.14, "refractive_index_at_589_nm": 1.47, "refractive_index_at_589_nm_by_polarisation": {"at 9° from c": 1.46, "at 26° from a": 1.47, "at 43° from b": 1.49}, "birefringence_at_long_wavelengths": 0.029, "birefringence_at_589_nm": 0.03, "abbe_number": 64, "onset_of_direct_absorption_at_1_per_μm_eV": 7.09, "onset_above_band_gap_eV": 0.03, "onset_of_direct_absorption_at_10_per_μm_eV": 7.09, "direct_absorption_at_589_nm_per_μm": 0, "efficiency_of_an_ideal_solar_cell_0.5_μm_thick_by_direct_absorption_percent": 0.0}, "ground_state": {"method": "r²SCAN+rVV10", "program": "dft", "energy_above_hull_meV_per_atom": 15, "magnetic_order": "none"}, "notes_on_the_results": {"notes": ["Every transition is moved up by 1.19 eV, which without the coupling would make the least direct gap 7.35 eV, as in HSE06. The coupling narrows r²SCAN's least direct gap by 0.27 eV, to 5.90 eV, which the shift makes 7.09 eV. It narrows r²SCAN's band gap by 0.27 eV, and the same change turns the 7.32 eV in HSE06 into 7.06 eV.", "Up to 14 eV, the mean ε₂, smoothed by 0.1 eV, has 5 peaks, of which the lowest in energy and the most prominent are 2.2 at 7.2 eV, 2.6 at 9.7 eV, 0.78 at 11.4 eV and 2.2 at 13.1 eV.", "Without the coupling, by the same functional and shift, absorption would reach 1 per μm at 7.35 eV, which is 0.03 eV above its band gap of 7.32 eV; the index at 589 nm would be 1.47; the Abbe number would be 69.3; a film's efficiency would be 0.0%.", "The remaining notes are on the crystal's structure and ground state.", "The crystal's relaxation moved far from the starting structure."]}, "run_times": {"this_property": ["r²SCAN single point (19 atoms, 45 k-points): 13 s on 4 vCPUs (Intel Xeon).", "r²SCAN single point (19 atoms, 168 k-points): 25 s on 16 vCPUs (Intel Xeon).", "r²SCAN single point with band energies, 2 runs (19 atoms, 45 k-points): 7 s (bands at 147 k-points) and 7 s (bands at 37 k-points) on 16 vCPUs.", "HSE06 single point with band energies (19 atoms, 24 k-points, bands at 7 k-points): 17 s on 16 vCPUs (Intel Xeon).", "r²SCAN+SOC single point with band energies (19 atoms, 45 k-points, with a search for the band edges over many further k-points): 41 s on 16 vCPUs (Intel Xeon).", "r²SCAN+SOC single point with independent-particle optics (19 atoms, 84 k-points, 672-point k-mesh for the optics, 264 bands): 9.3 min on 16 vCPUs (Intel Xeon).", "r²SCAN single point with independent-particle optics, 2 runs (19 atoms, 132 bands): 35 s (72 k-points, 36-point k-mesh for the optics, k·p interpolation between the k-points) and 89 s (84 k-points, 672-point k-mesh for the optics) on 16 vCPUs (Intel Xeon).", "Together these used 3.5 vCPU-hours."]}}